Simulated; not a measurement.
{"formula": "Cs2AgCl2F2", "space_group": "Cmce", "property": "orbital make-up of the electronic states", "method": {"name": "r²SCAN+rVV10, with Löwdin's projections of the states", "program": "our DFT code", "known_error": "In our tests on 61 crystals, our DFT code and VASP agreed within 0.05 eV on a centre and 1 point on a share nine times in ten, but another choice of orbitals often changes a share by 10 to 60% of itself, and typically moves a centre by 0.1 eV, or by 0.3 for an early metal's d and 0.7 for a metal's p."}, "notes": ["Our DFT code projects the states on free atoms' orbitals, made orthogonal by Löwdin's method, and our own script averages over energy, so counts and shares are approximate.", "A shell's centre is the mean energy of the middle 80% of its filled states, over all its element's atoms, and its marks are the means around their 10% and 90% points. Its count includes its share of the bonds, so a formally empty shell has one too.", "What a shell has below the lowest energy that is counted, as in the 2s bands of N, O and F, is left out, so its count can be short.", "Energies are from the valence-band top, and states are counted down to −12 eV, or −17 for Cs 5p. A shell may have gaps between its marks, so its centre is a mean and needn't be a level. Weight in a distant band can pull a mark far out, and the centre too.", "The shares of the highest filled and the lowest empty state are means over any states that are degenerate with them. Those within 0.3 eV can differ, since a flatter band nearby can outweigh that state.", "The rest of the states lies in shells that aren't named, such as most elements' outer s, or in no orbital, as between the atoms. Most metals' empty p shells aren't projected on, so their neighbours' counts and shares take in part of that weight.", "The empty d shell of Cs isn't projected on, so the other atoms' shares take in part of that weight.", "These states are calculated without spin–orbit coupling, which would split Cs 5p.", "The remaining notes are on the crystal's structure and ground state.", "Without a U, the gap in r²SCAN+rVV10 of a compound with moments on an open d shell can be several times too narrow.", "r²SCAN+rVV10 can choose the wrong magnetic order, or give one to a crystal that really has none."], "caution": "The crystal's structure or ground state is in some doubt; see the notes after the results.", "structure": {"cell": {"a": 15.732, "b": 6.819, "c": 6.818}, "sites": [["Cs", "8d", 0.3772, 0, 0], ["Ag", "4a", 0, 0, 0], ["Cl", "8d", 0.1564, 0, 0], ["F", "8f", 0, 0.2192, 0.2192]], "relaxed_in": "r²SCAN+rVV10", "starting_structure": "a calculated one, made by putting other elements into a structure from the Materials Project or the Crystallography Open Database and relaxing it with the learned potential PET-OMat"}, "values": {"filled_shells": {"Cs 5p": {"electrons_per_atom": 6.0, "centre_eV": -6.38, "lower_mark_eV": -6.8, "upper_mark_eV": -5.3}, "Ag 4d": {"electrons_per_atom": 9.4, "centre_eV": -2.98, "lower_mark_eV": -4.6, "upper_mark_eV": -1.2}, "Cl 3p": {"electrons_per_atom": 5.6, "centre_eV": -1.74, "lower_mark_eV": -3.8, "upper_mark_eV": -1.0}, "F 2p": {"electrons_per_atom": 5.7, "centre_eV": -2.8, "lower_mark_eV": -4.7, "upper_mark_eV": -1.6}}, "shares_within_0.3_eV_of_the_valence_band_top_percent": {"Ag 4d": 36, "Cl 3p": 36, "F 2p": 26, "the rest": 3}, "shares_within_0.3_eV_of_the_conduction_band_bottom_percent": {"Ag 4d": 45, "Cl 3p": 28, "F 2p": 23, "the rest": 3}, "shares_of_the_highest_filled_state_percent": {"Cl 3p": 45, "Ag 4d": 33, "F 2p": 19, "the rest": 2}, "shares_of_the_lowest_empty_state_percent": {"Ag 4d": 47, "Cl 3p": 26, "F 2p": 23, "the rest": 4}, "other_spins_edge_below_the_valence_band_top_eV": 0.91, "other_spins_edge_above_the_conduction_band_bottom_eV": 3.73, "top_and_bottom_have_opposite_spins": true}, "ground_state": {"method": "r²SCAN+rVV10", "program": "our DFT code", "energy_above_hull_meV_per_atom": 8, "magnetic_order": "ferromagnetic", "kind_of_order_is_decided_in_this_method": false}, "notes_on_the_results": {"notes": ["The highest energy at which Cs 5p holds most of the states is −6.02 eV, and the next band begins 0.55 eV above that.", "The remaining notes are on the crystal's structure and ground state.", "The magnetic order is undecided, since the lowest states are too close to rank with confidence."]}, "run_times": {"this_property": ["Our DFT code, r²SCAN+rVV10 single point with density of states (14 atoms, 5×5×5 k-mesh, 648-point k-mesh for the density of states, spin-polarised): 53 s on 16 vCPUs (AMD EPYC)."]}}